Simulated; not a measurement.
{"formula": "LaNbO4", "space_group": "I4_1/a", "property": "the electronic and static permittivities, Born charges and optical vibrations at Γ", "method": {"name": "the dielectric response, starting from the crystal as relaxed in revPBE", "program": "our DFT code", "run_in": "revPBE", "as_run": ["Our DFT code calculated the response to a field and the vibrations at Γ by perturbation theory in revPBE, for the relaxed crystal."], "by_quantity": ["birefringence: revPBE, of the electrons alone, at long wavelengths; in size", "refractive index: revPBE, of the electrons alone, at long wavelengths"], "in_general": "Perturbation theory gives the electronic permittivity and, except in most magnets, the Born charges. Where it can't take the ground state's functional, another stands in. Harmonic vibrations give the ions' part. Against measurements, r²SCAN's electronic permittivity was typically 5% off (HSE06's 2%), at worst 31% high or 66% low, and the top frequency 3%. Across 120 crystals, r²SCAN's static permittivity was typically 4% off below 20, and 21% above. Our DFT code gives the electrons' response and force constants. A repeat uses VASP. Our own scripts take slopes where runs give only forces or Berry phases, impose symmetry and sum rules, find the modes, and apply Gonze and Lee's formulas."}, "notes": ["Our DFT code calculated the response to a field and the vibrations at Γ by perturbation theory in revPBE, for the relaxed crystal."], "values": {"electronic_permittivity": 4.54, "static_permittivity": 18.7, "refractive_index": 2.13, "birefringence": 0.058, "lowest_optical_vibration_at_Γ_in_cm⁻¹": 95, "highest_vibration_at_Γ_without_the_longitudinal_shift_in_cm⁻¹": 778, "highest_vibration_at_Γ_with_the_longitudinal_shift_in_cm⁻¹": 785}, "structure": {"origin_choice": 2, "cell": {"a": 5.465, "c": 11.874}, "sites": [["La", "4a", 0, 0.25, 0.125], ["Nb", "4b", 0, 0.25, 0.625], ["O", "16f", 0.1549, 0.003, 0.7088]], "relaxed_in": "revPBE", "starting_structure": "a measured one from the Crystallography Open Database"}, "notes_on_the_results": {"notes": ["Electronic permittivity ε∞, with the ions held: 4.62 in the plane of a and b and 4.37 along c, with a mean of 4.54. Well below the gap and above the vibrations, the mean gives a refractive index of 2.130, and the birefringence is 0.058, with the lower index for a field along c.", "Born charges in e, as means over directions: La +4.68, Nb +4.91, O −2.40 (principal values −4.05, −1.88 and −1.26).", "Static permittivity, with the ions free and the cell held: 20.1 in the plane of a and b and 16.0 along c, with a mean of 18.7. Of the 14.2 that the ions add to the mean, 4.78 comes from the vibration at 135 cm⁻¹ (kinetic energy 77% O and 18% La), 2.89 from that at 160 cm⁻¹ (38% O, 35% La and 27% Nb) and 1.66 from that at 616 cm⁻¹ (75% O and 25% Nb). The lowest vibration that adds 0.1 or more is at 130 cm⁻¹ (49% La, 40% Nb and 11% O), and adds 1.59. The polar vibrations' mean frequency, weighted by what each adds and taken over inverse squares, is 165 cm⁻¹.", "Optical vibrations at Γ, without the longitudinal shift, run from 95 to 778 cm⁻¹, and number 33. The lowest one's kinetic energy is 67% Nb and 24% O, and the highest one's 100% O. With the field that a long polar wave brings, the highest frequency in any direction is 785 cm⁻¹, and that vibration's kinetic energy is 79% O and 20% Nb."]}, "run_times": {"this_calculation": ["Our DFT code, revPBE DFPT Γ-point phonons, permittivity and Born charges with their ground state (12 atoms, 60 k-points, 60-point k-mesh for the density and further k-points of its own for the field's response): 14 s on 16 vCPUs (AMD EPYC)."]}}